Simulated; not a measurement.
{"formula": "VFeCoBe", "space_group": "F-43m", "property": "Bader charges", "method": {"name": "r²SCAN, with Bader's analysis of the density", "program": "our DFT code", "known_error": "In our tests on over 100 crystals, our DFT code's and VASP's mean charges of an element differed by 0.01 e in the median, and by about 0.3 e at most, in perchlorates, where our DFT code's match a calculation with all the electrons."}, "notes": ["A Bader charge is not an oxidation state: in a salt it's usually smaller, and in an alloy it also counts how the atoms share the space.", "Our own script averages the atoms' charges, and gives any maximum of the density on a bond between two like atoms of a non-metal or metalloid to those atoms.", "The remaining notes are on the crystal's structure and ground state.", "r²SCAN puts the magnetic metals Cr, Fe and Co too low in energy beside many of their compounds, so one that has been made can seem unstable, most of all where that element is among its competing phases.", "In an intermetallic compound, boride, carbide or silicide of a transition metal, the gap in r²SCAN can be too wide as well as too narrow."], "values": {"mean_charges_e": {"V": 1.02, "Fe": -1.1, "Co": -1.43, "Be": 1.51}, "mean_basin_volumes_Å3": {"V": 8.8, "Fe": 14.2, "Co": 14.9, "Be": 2.2}}, "structure": {"cell": {"a": 5.436}, "sites": [["V", "4a", 0, 0, 0], ["Fe", "4c", 0.25, 0.25, 0.25], ["Co", "4d", 0.75, 0.75, 0.75], ["Be", "4b", 0.5, 0.5, 0.5]], "relaxed_in": "r²SCAN", "starting_structure": "a calculated one from the Alexandria database"}, "ground_state": {"method": "r²SCAN", "program": "our DFT code", "energy_above_hull_meV_per_atom": 41, "magnetic_order": "none"}, "run_times": {"this_property": ["Our DFT code, r²SCAN single point with Bader charges (4 atoms, 1,024 k-points): 11 s on 4 vCPUs (Intel Xeon)."]}}